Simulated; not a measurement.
{"material": "amorphous SiO₂/largely crystalline HfO₂ with an oxide layer of 50% Ba and 50% La", "family": "dipole layers between amorphous silica and largely crystalline hafnia", "design": {"dopant": "Ba", "codopant": "La", "share": 50}, "added_cations_1e14_per_cm2": {"Ba": 3.63, "La": 3.63}, "method": "Learned potentials made this structure. NEP89 quenched the two films, and PET-MAD relaxed them, and then, with every mass set to 25 u, melted the middle of the stack at 5000 K, held it at 3200 K for 4.5 ps, cooled it to 1400 K in 9 ps and then to 100 K, and relaxed it. r²SCAN at 500 eV (PAW, Γ point, dipole correction) then relaxed it for up to 12 steps, towards 0.12 eV/Å. Atoms tagged 0 stayed where the potentials put them, and those tagged 2 moved as one body. The undoped stacks' and crystalline oxides' values were calculated beforehand in the DFT code, with the same PAW files. A threshold shift is the vacuum step of a blank, which is the same stack with a layer of HfO₂, less this stack's.", "check_against_measurements": "This method missed its check: for six elements, differences between mean shifts were 0.32 V off, where 0.25 was allowed and predicting no change gives 0.44. That supports a large change's direction, and not its size. The other quantities are unchecked. No measured shift was compared for Ba.", "limits": "There is no silicon channel, gate metal or fixed charge, and the layer was put at the interface by hand. The potentials have no explicit long-range electrostatics. PET-MAD's energies favour large dipoles more than r²SCAN's do, so it probably exaggerates differences between layers. The slab's free faces can set its gap. The melt's height is fixed by an assumed volume for each oxide, which the added thickness mostly repeats.", "note": "This is one small glass. Its step scatters from glass to glass by 0.6 to 1.2 V, depending on the layer, so only the mean of many is a prediction. A state's shares are as the DFT code divides it among the atoms, and another division would give other shares.", "zero_of_the_shifts": "The blank only adds HfO₂ to HfO₂, which should shift nothing, yet its vacuum step lies 0.26 ± 0.05 V from that of the stack with no layer, for an unknown cause. So the zero of these shifts is unsure by about that much, and those from the blank were mostly more negative than the measured ones.", "threshold_shift_of_all_cells_V": {"mean": -1.017, "standard_error": 0.071, "cells": 128, "mean_from_the_stack_with_no_layer": -0.752}, "r2SCAN": {"vacuum_step_hafnia_less_silica_eV": -0.684, "slab_gap_eV": 4.262, "highest_filled_state_shares": {"O": 0.88, "Si": 0.0, "Hf": 0.02, "Ba": 0.01, "La": 0.1}, "lowest_empty_state_shares": {"O": 0.52, "Si": 0.06, "Hf": 0.18, "Ba": 0.07, "La": 0.18}, "threshold_shift_V": -1.177, "largest_force_left_eV_per_angstrom": 0.494, "dopants": {"Ba": {"effective_coordination_number": 5.56, "oxygen_bond_angstrom": 2.693, "share_of_its_oxygens_on_Si": 0.33, "share_of_its_oxygens_on_Hf": 0.62}, "La": {"effective_coordination_number": 5.13, "oxygen_bond_angstrom": 2.415, "share_of_its_oxygens_on_Si": 0.28, "share_of_its_oxygens_on_Hf": 0.72}}, "Si_O_Si_bridges": 45, "oxygens_on_one_Si": 6, "O_O_bonds": 0}, "structure_from_the_learned_potentials": {"cell_angstrom": [10.5, 10.5, 30.0], "elements": "O O O O Si O Si O O O O O Si O O Si Si Si O Si Si O O O Si O Si O O Si O O O Si O O O O O Si Si O O Si O O O O O Si Si O O O O O O Si Si O Si O O O Si Si O O Si O O Si O Hf Hf O O O O O O O O O O O O Hf O O Hf Hf O O O Hf Hf O O Hf O Hf Hf O Hf Hf Hf Hf O O Hf O Hf O O O O O O O O O O Hf O O O O Hf Hf Hf Hf O O O O Hf O Hf O O Hf O O O O Ba O O O O La O La O Ba Ba La La Ba O O", "tags": "010011110010000101000110111100010010000011101100100010111111000110101101212112222211122112221222111211121121112222121111211121222112122222212111111111111111111111", "positions_angstrom": [[7.958, 3.794, 7.848], [6.172, 8.633, 10.275], [5.118, 6.359, 5.548], [9.864, 5.05, 6.297], [2.857, 9.775, 9.705], [0.835, 2.968, 10.061], [3.895, 3.349, 11.039], [5.126, 2.238, 11.248], [9.252, 0.925, 7.999], [0.346, 1.408, 5.866], [7.391, 5.082, 12.585], [6.62, 9.999, 7.862], [1.799, 3.466, 8.81], [5.679, 4.941, 7.636], [5.818, 0.955, 5.688], [1.403, 8.074, 11.581], [1.825, 1.175, 6.544], [5.829, 8.379, 11.882], [1.164, 7.209, 6.754], [4.845, 2.131, 6.239], [5.746, 4.946, 6.004], [6.569, 3.594, 9.897], [7.748, 2.536, 12.002], [1.703, 10.051, 6.549], [1.491, 1.834, 11.022], [4.67, 7.242, 11.965], [8.162, 6.496, 12.221], [7.018, 3.649, 17.37], [5.318, 7.782, 7.877], [0.31, 5.913, 7.328], [3.46, 8.271, 6.202], [2.72, 2.532, 11.84], [8.858, 8.914, 9.028], [5.643, 9.071, 8.81], [2.711, 8.952, 11.095], [2.117, 8.838, 8.628], [7.311, 4.863, 5.539], [4.976, 3.59, 5.487], [1.847, 2.175, 7.832], [2.095, 8.552, 7.029], [9.47, 7.505, 9.624], [9.475, 6.624, 13.132], [7.363, 0.964, 9.933], [9.296, 1.217, 6.369], [0.382, 7.723, 10.397], [3.292, 3.618, 9.525], [4.357, 10.012, 9.128], [9.771, 6.56, 8.354], [8.496, 6.683, 10.626], [6.4, 3.652, 8.32], [5.002, 7.804, 6.277], [8.697, 2.614, 5.793], [0.569, 9.135, 12.527], [8.28, 0.032, 5.82], [9.603, 0.098, 10.708], [5.486, 9.681, 12.737], [4.027, 4.767, 11.781], [8.69, 0.08, 9.333], [6.74, 2.234, 10.783], [2.076, 6.741, 12.207], [6.719, 10.214, 6.224], [3.318, 1.574, 5.966], [5.481, 2.404, 7.749], [0.68, 1.222, 12.278], [10.093, 10.471, 12.252], [8.514, 4.124, 6.351], [2.131, 0.678, 10.065], [6.064, 8.851, 5.6], [7.831, 3.62, 13.246], [7.159, 7.731, 12.573], [1.253, 4.799, 8.061], [3.61, 6.173, 12.542], [6.282, 2.445, 22.689], [3.43, 1.668, 17.196], [7.747, 2.443, 24.082], [9.262, 3.891, 13.973], [7.368, 1.916, 19.732], [1.029, 5.946, 22.692], [1.03, 9.45, 22.689], [1.032, 2.449, 22.699], [9.005, 9.459, 22.491], [3.793, 7.699, 24.448], [7.424, 8.62, 17.139], [0.154, 4.433, 16.178], [10.068, 2.6, 18.53], [6.599, 4.191, 24.511], [3.756, 9.46, 22.492], [3.784, 9.309, 20.348], [4.611, 1.048, 15.765], [3.792, 4.197, 24.459], [5.169, 7.694, 22.982], [7.752, 5.942, 24.081], [5.247, 5.671, 18.821], [1.354, 7.698, 24.501], [9.008, 2.446, 22.5], [5.163, 0.696, 22.981], [0.479, 0.613, 18.503], [4.668, 2.429, 18.728], [10.212, 7.632, 20.875], [10.413, 0.698, 22.984], [5.104, 7.695, 20.835], [5.892, 7.546, 18.128], [9.014, 7.446, 17.43], [6.605, 7.693, 24.507], [1.11, 7.822, 19.402], [3.808, 5.954, 20.295], [7.752, 9.447, 24.078], [9.122, 2.621, 20.332], [4.895, 9.152, 18.676], [10.264, 8.997, 18.226], [2.502, 5.946, 24.078], [6.279, 9.445, 22.692], [2.5, 2.447, 24.086], [9.039, 4.197, 24.455], [2.593, 4.349, 20.206], [1.348, 0.696, 24.51], [1.697, 0.639, 16.844], [7.803, 7.099, 19.16], [1.988, 9.692, 19.371], [5.0, 4.076, 20.873], [9.039, 0.695, 24.456], [2.124, 1.878, 19.108], [10.282, 4.296, 20.838], [9.069, 5.952, 20.377], [6.596, 0.696, 24.507], [10.06, 0.794, 20.524], [3.79, 0.698, 24.455], [1.351, 4.2, 24.513], [10.417, 7.698, 22.979], [3.547, 2.522, 20.405], [9.78, 5.725, 14.934], [10.416, 4.195, 22.987], [2.443, 6.577, 18.409], [9.006, 5.948, 22.495], [9.044, 7.7, 24.448], [3.759, 5.943, 22.495], [2.501, 9.45, 24.076], [3.757, 2.45, 22.5], [5.164, 4.192, 22.986], [0.05, 7.422, 15.901], [6.28, 5.941, 22.696], [6.296, 3.628, 19.17], [2.581, 7.594, 20.754], [8.279, 6.05, 16.106], [7.828, 4.397, 20.217], [9.193, 0.028, 13.564], [5.269, 4.495, 15.648], [6.947, 3.006, 14.443], [9.538, 0.659, 16.843], [5.05, 7.19, 16.425], [3.623, 5.946, 14.12], [2.856, 7.248, 15.939], [2.996, 3.459, 16.679], [1.311, 4.286, 18.209], [10.23, 6.224, 18.685], [6.746, 10.14, 15.048], [7.757, 9.792, 20.17], [0.272, 9.776, 15.373], [8.846, 2.824, 16.327], [3.475, 0.438, 13.521], [4.545, 0.664, 20.858], [2.378, 9.106, 14.932]]}, "structure_after_r2SCAN": {"cell_angstrom": [10.5, 10.5, 30.0], "elements": "O O O O Si O Si O O O O O Si O O Si Si Si O Si Si O O O Si O Si O O Si O O O Si O O O O O Si Si O O Si O O O O O Si Si O O O O O O Si Si O Si O O O Si Si O O Si O O Si O Hf Hf O O O O O O O O O O O O Hf O O Hf Hf O O O Hf Hf O O Hf O Hf Hf O Hf Hf Hf Hf O O Hf O Hf O O O O O O O O O O Hf O O O O Hf Hf Hf Hf O O O O Hf O Hf O O Hf O O O O Ba O O O O La O La O Ba Ba La La Ba O O", "tags": "010011110010000101000110111100010010000011101100100010111111000110101101212112222211122112221222111211121121112222121111211121222112122222212111111111111111111111", "positions_angstrom": [[7.958, 3.794, 7.848], [6.238, 8.575, 10.215], [5.118, 6.359, 5.548], [9.864, 5.05, 6.297], [2.856, 9.777, 9.703], [0.835, 2.966, 10.048], [3.894, 3.377, 11.05], [5.13, 2.249, 11.239], [9.252, 0.925, 7.999], [0.346, 1.408, 5.866], [7.498, 5.0, 12.47], [6.62, 9.999, 7.862], [1.799, 3.466, 8.81], [5.679, 4.941, 7.636], [5.818, 0.955, 5.688], [1.442, 8.048, 11.563], [1.825, 1.175, 6.544], [5.89, 8.306, 11.807], [1.164, 7.209, 6.754], [4.845, 2.131, 6.239], [5.746, 4.946, 6.004], [6.558, 3.596, 9.886], [7.846, 2.462, 11.842], [1.703, 10.051, 6.549], [1.501, 1.832, 11.007], [4.7, 7.218, 11.882], [8.237, 6.427, 12.169], [7.516, 3.341, 17.052], [5.318, 7.782, 7.877], [0.31, 5.913, 7.328], [3.46, 8.271, 6.202], [2.722, 2.535, 11.816], [8.858, 8.914, 9.028], [5.643, 9.071, 8.81], [2.727, 8.945, 11.074], [2.117, 8.838, 8.628], [7.311, 4.863, 5.539], [4.976, 3.59, 5.487], [1.847, 2.175, 7.832], [2.095, 8.552, 7.029], [9.507, 7.515, 9.616], [9.562, 6.582, 13.054], [7.296, 0.934, 9.846], [9.296, 1.217, 6.369], [0.446, 7.666, 10.351], [3.292, 3.644, 9.527], [4.357, 10.012, 9.128], [9.771, 6.56, 8.354], [8.525, 6.684, 10.588], [6.4, 3.652, 8.32], [5.002, 7.804, 6.277], [8.697, 2.614, 5.793], [0.496, 9.114, 12.394], [8.28, 0.032, 5.82], [9.553, 0.141, 10.671], [5.657, 9.656, 12.605], [4.021, 4.759, 11.849], [8.652, 0.074, 9.307], [6.732, 2.205, 10.725], [2.11, 6.718, 12.209], [6.719, 10.214, 6.224], [3.318, 1.574, 5.966], [5.481, 2.404, 7.749], [0.678, 1.214, 12.238], [10.077, 10.496, 12.19], [8.514, 4.124, 6.351], [2.133, 0.684, 10.032], [6.064, 8.851, 5.6], [8.005, 3.54, 13.069], [7.191, 7.621, 12.55], [1.253, 4.799, 8.061], [3.656, 6.207, 12.59], [6.794, 2.006, 22.316], [3.954, 1.007, 16.965], [8.258, 2.004, 23.708], [9.508, 3.748, 13.633], [7.939, 1.452, 19.26], [1.54, 5.507, 22.319], [1.541, 9.011, 22.315], [1.543, 2.01, 22.325], [9.516, 9.02, 22.118], [4.304, 7.26, 24.074], [7.915, 8.343, 17.162], [0.518, 4.002, 15.777], [10.643, 2.205, 18.183], [7.111, 3.752, 24.138], [4.268, 9.021, 22.119], [4.212, 8.884, 19.993], [5.012, 0.062, 15.624], [4.303, 3.758, 24.085], [5.68, 7.255, 22.609], [8.263, 5.503, 23.707], [5.691, 5.25, 18.406], [1.866, 7.259, 24.128], [9.519, 2.007, 22.126], [5.674, 0.257, 22.608], [0.975, 0.147, 18.177], [5.184, 1.992, 18.358], [10.715, 7.159, 20.535], [10.925, 0.26, 22.61], [5.641, 7.309, 20.333], [6.358, 7.179, 17.973], [9.471, 7.075, 17.225], [7.116, 7.254, 24.134], [1.593, 7.349, 19.068], [4.296, 5.482, 19.895], [8.263, 9.008, 23.704], [9.674, 2.203, 19.95], [5.035, 8.69, 18.175], [10.661, 8.609, 18.05], [3.013, 5.507, 23.704], [6.79, 9.006, 22.319], [3.011, 2.008, 23.713], [9.55, 3.758, 24.082], [3.103, 3.908, 19.703], [1.859, 0.256, 24.137], [2.316, -0.216, 16.654], [8.268, 6.598, 18.919], [2.395, 9.235, 19.157], [5.496, 3.65, 20.49], [9.55, 0.256, 24.083], [2.663, 1.376, 18.743], [10.815, 3.851, 20.493], [9.58, 5.471, 20.035], [7.108, 0.257, 24.134], [10.585, 0.374, 20.205], [4.301, 0.26, 24.081], [1.862, 3.76, 24.139], [10.928, 7.259, 22.606], [4.049, 2.093, 20.022], [10.23, 5.483, 14.667], [10.927, 3.756, 22.614], [2.927, 6.211, 17.945], [9.518, 5.509, 22.122], [9.555, 7.26, 24.075], [4.27, 5.504, 22.122], [3.012, 9.011, 23.703], [4.268, 2.011, 22.127], [5.675, 3.753, 22.613], [0.496, 7.131, 15.674], [6.792, 5.502, 22.322], [6.845, 3.13, 18.84], [3.085, 7.101, 20.399], [8.734, 5.784, 15.84], [8.332, 3.915, 19.941], [9.227, 0.011, 13.528], [5.54, 4.4, 15.565], [7.167, 2.926, 14.283], [10.128, 0.315, 16.514], [5.732, 7.003, 16.12], [3.77, 6.06, 14.17], [3.562, 7.783, 15.896], [3.465, 2.661, 16.142], [1.847, 3.867, 17.644], [10.723, 5.779, 18.336], [7.126, 9.351, 14.85], [8.361, 9.376, 19.82], [0.594, 9.391, 14.974], [9.206, 2.421, 15.877], [3.812, 0.542, 13.414], [5.033, 0.223, 20.463], [2.656, 8.994, 14.271]]}, "run_times": ["melt and quench of 2 cells with the learned potential PET-MAD, 64 runs (162 atoms): 1,986 to 5,332 s each on 4 vCPUs (AMD EPYC, Intel Xeon).", "r²SCAN relaxation, 128 runs (162 atoms): 138 to 1,000 s each on 16 vCPUs (AMD EPYC, Intel Xeon).", "HSE06 single point, 4 runs (162 atoms): 457 to 751 s each on 16 vCPUs (AMD EPYC)."]}